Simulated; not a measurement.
{"formula": "MnInCrO4", "space_group": "Imma", "property": "orbital make-up of the electronic states", "method": {"name": "r²SCAN+U (U = 1.7 eV on Mn and 1 eV on Cr), with Löwdin's projections of the states", "program": "our DFT code", "known_error": "In our tests on eleven compounds of Cr to Ni, VASP's U, which acts on other orbitals than our DFT code's, gave the d states 1 to 9 points more of the valence edge, in one made the lowest empty state another band's, and moved the d states' centre up by up to 0.4 eV and the anion's p down by up to 0.6 in the five where those were compared, while another choice of orbitals often changes a share by 10 to 60% of itself."}, "notes": ["Our DFT code projects the states on free atoms' orbitals, made orthogonal by Löwdin's method, and our own script averages over energy, so counts and shares are approximate.", "A shell's centre is the mean energy of the middle 80% of its filled states, over all its element's atoms, and its marks are the means around their 10% and 90% points. Its count includes its share of the bonds, so a formally empty shell has one too.", "What a shell has below the lowest energy that is counted, as in the 2s bands of N, O and F, is left out, so its count can be short.", "Energies are from the valence-band top, and states are counted down to −12 eV, or −17 for In 5s. A shell may have gaps between its marks, so its centre is a mean and needn't be a level. Weight in a distant band can pull a mark far out, and the centre too.", "The U lowers the filled states of the shell that it acts on and raises the empty ones, so these figures depend on its size.", "The shares of the highest filled and the lowest empty state are means over any states that are degenerate with them. Those within 0.3 eV can differ, since a flatter band nearby can outweigh that state.", "These states are calculated without spin–orbit coupling, which would split In 5p.", "The remaining notes are on the crystal's structure and ground state.", "In our tests on oxides, the gap in r²SCAN with a U missed measured ones by 0.5 eV on average, and was about as often too wide as too narrow.", "r²SCAN+U can choose the wrong magnetic order, or give one to a crystal that really has none."], "caution": "Some of these results are doubtful; see the notes after them.", "structure": {"cell": {"a": 6.075, "b": 6.29, "c": 8.777}, "sites": [["Mn", "4e", 0, 0.25, 0.6263], ["In", "4a", 0, 0, 0], ["Cr", "4c", 0.25, 0.25, 0.25], ["O", "8h", 0, 0.0344, 0.247], ["O", "8i", 0.2393, 0.25, 0.021]], "relaxed_in": "r²SCAN+U (U = 1.7 eV on Mn and 1 eV on Cr)", "starting_structure": "a calculated one from the Alexandria database"}, "values": {"filled_shells": {"Mn 3d": {"electrons_per_atom": 5.2, "centre_eV": -2.17, "lower_mark_eV": -4.5, "upper_mark_eV": -0.4}, "In 5s": {"electrons_per_atom": 0.5, "centre_eV": -5.49, "lower_mark_eV": -6.3, "upper_mark_eV": -2.0}, "In 5p": {"electrons_per_atom": 0.7, "centre_eV": -4.17, "lower_mark_eV": -5.4, "upper_mark_eV": -1.8}, "Cr 3d": {"electrons_per_atom": 4.1, "centre_eV": -2.03, "lower_mark_eV": -5.1, "upper_mark_eV": -0.3}, "O 2p": {"electrons_per_atom": 5.0, "centre_eV": -3.23, "lower_mark_eV": -5.3, "upper_mark_eV": -1.0}}, "shares_within_0.3_eV_of_the_valence_band_top_percent": {"O 2p": 42, "Cr 3d": 27, "Mn 3d": 26, "In 5p": 1, "In 5s": 1, "the rest": 4}, "shares_within_0.3_eV_of_the_conduction_band_bottom_percent": {"In 5s": 22, "O 2p": 10, "Cr 3d": 3, "In 5p": 1, "the rest": 63}, "shares_of_the_highest_filled_state_percent": {"Cr 3d": 45, "O 2p": 35, "Mn 3d": 14, "In 5p": 2, "the rest": 4}, "shares_of_the_lowest_empty_state_percent": {"In 5s": 23, "O 2p": 7, "Cr 3d": 2, "the rest": 68}}, "ground_state": {"method": "r²SCAN+U", "program": "our DFT code", "energy_above_hull_meV_per_atom": 36, "magnetic_order": "antiferromagnetic"}, "notes_on_the_results": {"notes": ["The rest of the states lies in shells that aren't named, such as most elements' outer s, or in no orbital, as between the atoms. At the conduction-band bottom it is so large that the named shells are a poor description. Most metals' empty p shells aren't projected on, so their neighbours' counts and shares take in part of that weight."]}, "run_times": {"this_property": ["Our DFT code, r²SCAN+U single point with density of states (28 atoms, 75 k-points, 726-point k-mesh for the density of states, spin-polarised): 3.5 min on 16 vCPUs (AMD EPYC)."]}}